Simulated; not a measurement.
{"formula": "KSi2P3", "space_group": "C2/c", "property": "point defect", "of": {"defect": "Al on Si's site", "site": ["Si", "8f", 0.2481, 0.1876, 0.75]}, "method": {"name": "r²SCAN supercell at one k-point, searched from several starting structures in PBEsol, corrected for its size, and set against HSE06's band edges", "program": "VASP 6.6.1, with our DFT code for the band edges and the permittivity, and pydefect 0.10.1 for the correction", "known_error": "Twenty-four acceptors' levels were 0.26 eV from measured ones on average, and mostly too deep; formation energies were 0.5 eV off for Schottky and Frenkel pairs, nearly all in halides, and a like calculation of neutral oxygen vacancies was 0.8 eV off."}, "notes": ["Charges from +1 to −1 were calculated, in a supercell of 96 atoms whose images lie 10.2 Å apart. There, at one mean-value k-point, away from Γ, VASP relaxed ten defect structures with PBEsol, and then, with r²SCAN, the best at each charge that the defect held. A relaxation stops, often at its first step in the second functional, once it is predicted to gain under 4 meV more in the first or 8 meV in the second, and that gain is counted. One that runs out of steps may have up to 50 meV left. The size correction (after Kumagai and Oba) uses a static permittivity of 8.9 to 11.3 by axis. Of three sites it is on the one that is lowest at a charge of −1, by 0.01 and 0.47 eV in PBEsol. Its other charges were started only there, and on another site its levels may differ. Of the five sites that Si has, only three were calculated.", "Only the nearest neighbours are listed, so longer bonds may be left out.", "The remaining notes are on the crystal's structure and ground state.", "The gap in r²SCAN is typically 20 to 30% too narrow, by our tests."], "caution": "Some of these results are doubtful; see the notes after them.", "structure": {"cell": {"a": 10.17, "b": 10.169, "c": 21.15, "beta": 96.91}, "sites": [["K", "8f", 0.0791, 0.1877, 0.0678], ["K", "8f", 0.1703, 0.4371, 0.432], ["Si", "4e", 0, 0.0605, 0.25], ["Si", "4e", 0, 0.5643, 0.25], ["Si", "8f", 0.0311, 0.1876, 0.874], ["Si", "8f", 0.2191, 0.4376, 0.6265], ["Si", "8f", 0.2481, 0.1876, 0.75], ["P", "8f", 0.0786, 0.3129, 0.5637], ["P", "8f", 0.1019, 0.4306, 0.185], ["P", "8f", 0.1155, 0.0554, 0.6838], ["P", "8f", 0.1345, 0.1942, 0.3151], ["P", "8f", 0.1487, 0.3197, 0.8162], ["P", "8f", 0.1719, 0.0624, 0.9364]], "relaxed_in": "r²SCAN", "starting_structure": "a measured one from the Crystallography Open Database"}, "values": {"host_band_gap_eV": 1.68, "stable_charges": [0, -1], "transition_levels": [{"charges": "0/-1", "above_valence_band_eV": 0.22, "below_conduction_band_eV": 1.46}], "formation_energy_with_fermi_level_at_valence_band_top_eV": {"0": 1.15, "-1": 1.38}, "formation_energy_with_fermi_level_in_mid_gap_eV": 0.53, "growth_for_these_energies": {"favours_the_defect": "most", "chemical_potentials_from_elements_at_0_K_eV": {"Al": -1.23, "Si": -0.4}, "in_equilibrium_with": ["solid K₃P₇ (structure by analogy)", "solid K₂SiP₂ from the Materials Project", "solid AlP from the Materials Project"]}, "unpaired_electrons": {"0": 1, "-1": 0}}, "ground_state": {"method": "r²SCAN", "program": "our DFT code", "energy_above_hull_meV_per_atom": 0, "magnetic_order": "none"}, "notes_on_the_results": {"notes": ["Aligned by the mean electrostatic potential, HSE06's valence-band top lies 0.31 eV below r²SCAN's, and its conduction-band bottom 0.13 eV above r²SCAN's, whose gap is 1.24 eV with the supercell's settings. Unless it is said below, a deep level stays put while those edges move, so its depth changes by that edge's shift.", "At a charge of 0 the hole has a wide orbital made of the band's own states, so that hole's energy is counted from the valence-band top, and moves with it from r²SCAN to HSE06.", "At a charge of −1, it has 4 P at 2.36 Å, where Si had 4 P at 2.27 Å. At a charge of 0, with one unpaired electron and 60% of the atoms' spin on six P, it has 4 P at 2.36 Å, where Si had 4 P at 2.27 Å.", "The following capture's numbers are only for information, and aren't settled, since a carrier has a wide orbital, which so small a cell confines. At a charge of 0 the defect can capture an electron from the conduction-band bottom, which frees 1.46 eV. The atoms then move, by 1.4 amu^½ Å in mass-weighted distance, and give 0.13 eV to phonons, so the emission peaks at 1.33 eV. Of that relaxation, 0.05 eV is the correction for the cell's size, mostly for the ions' polarisation beyond it. The motion and its forces are only those within the cell. They relax too little within the cell for the phonons' energy to be told from noise, but by a classical estimate the band is 0.19 eV wide at half its height at 300 K. As it came, that energy is 34 meV, for a Huang–Rhys factor of 3.7, which is only for information. The two states' parabolas cross 3.5 eV up, which is the classical barrier to capture without light. Any error in HSE06's gap passes into these energies.", "Not every starting structure settled in the search for a distortion that traps a hole at a charge of −1, so a lower state at a charge of 0 may have been missed.", "With the Fermi level at the valence-band top, the formation energy is 1.22 eV at a charge of +1. By these runs that charge is never stable, and in a larger cell the defect may not keep it.", "With the Fermi level less than 0.31 eV below the conduction-band bottom its energy is below zero, so it would form until it had pushed the Fermi level back."]}, "run_times": {"this_property": ["Our DFT code, r²SCAN single point (48 atoms, 15 k-points): 9 s on 16 vCPUs (AMD EPYC).", "Our DFT code, HSE06 single point with band energies (48 atoms, 9 k-points, bands at 1 k-point): 3.2 min on 32 vCPUs (Intel Xeon).", "Our DFT code, r²SCAN single point with band energies (48 atoms, 18 k-points, bands at 4 k-points): 28 s on 4 vCPUs (Intel Xeon 6975P-C).", "Our DFT code, r²SCAN DFPT Γ-point phonons, permittivity and Born charges with their ground state (48 atoms, 24 k-points, further k-points of its own for the field's response): 5.1 min on 16 vCPUs (AMD EPYC).", "pydefect, finite-size charge corrections, 12 runs: 2 to 6 s each on 4 vCPUs, summing to 36 s.", "Its runs, timed or not, include those on the perfect crystal, and any on an element, but not those behind its hull of competing phases."]}}